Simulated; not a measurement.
{"formula": "CaZrO3", "space_group": "Pnma", "property": "relaxed structure and ground state", "method": {"name": "vdW-DF-cx", "program": "VASP 6.6.1", "in_general": "The crystal is relaxed with density functional theory in VASP, a plane-wave PAW code, using vdW-DF-cx, a nonlocal van der Waals functional, with spin. DFT starts from a learned potential's guess (PET-MAD or PET-OMat) where that lies near the starting structure, and from the starting structure too where the guess goes far. A few collinear magnetic orders are tried wherever a moment survives, and the relaxation keeps the starting symmetry unless such an order lowers it. All this is at 0 K, for perfectly ordered crystals, without zero-point energy, spin–orbit coupling or a Hubbard U. VASP gives the energies, forces and stresses, and our own optimiser moves the atoms and the cell, with the stress corrected for the finite cutoff."}, "values": {"volume_Å3_per_atom": 12.79, "density_g_per_cm3": 4.66, "formation_energy_eV_per_atom": -3.462, "band_gap_eV": 4.05, "least_direct_gap_eV": 4.05, "magnetic_order": "none"}, "structure": {"cell": {"a": 5.759, "b": 7.989, "c": 5.56}, "sites": [["Ca", "4c", 0.0526, 0.25, 0.4859], ["Zr", "4a", 0, 0, 0], ["O", "4c", 0.4578, 0.25, 0.6094], ["O", "8d", 0.1994, 0.5581, 0.6966]], "relaxed_in": "vdW-DF-cx", "starting_structure": "a measured one from the Crystallography Open Database", "before_relaxation": {"space_group": "Pnma", "cell": {"a": 5.759, "b": 8.007, "c": 5.583}, "sites": [["Ca", "4c", 0.0495, 0.25, 0.4878], ["Zr", "4a", 0, 0, 0], ["O", "4c", 0.4599, 0.25, 0.6044], ["O", "8d", 0.2, 0.5554, 0.6976]]}}, "measured": ["Measured at an unlisted temperature: a = 5.759 Å, b = 8.007 Å and c = 5.583 Å (Levin et al., Journal of Solid State Chemistry 175, 170, 2003; COD 1532747). The relaxed volume is 0.6% smaller. In the measured cell, the relaxed fractional coordinates put every atom within 0.03 Å of its measured place."], "notes_on_the_results": {"notes": ["Relaxed CaZrO₃: space group Pnma, 20 atoms in the primitive cell, 12.79 Å³ per atom, 4.66 g/cm³", "Neighbours: Ca has 8 O at 2.32 to 2.85 Å [1 more O at 3.36 Å]. Zr has 6 O (2 at 2.09 and 4 at 2.10 Å) [ZrO₆ octahedron]. O1 has 2 Zr at 2.10 Å (144° apart) and 2 Ca at 2.32 and 2.43 Å. O2 has 2 Zr at 2.09 and 2.10 Å (145° apart) and 3 Ca (1 at 2.34, 1 at 2.64 and 1 at 2.85 Å). The shortest Ca–Zr distance is 3.26 Å, Ca–Ca 3.90 Å and Zr–Zr 3.99 Å.", "Formation energy: −3.462 eV per atom, from fcc Ca (space group Fm-3m), hcp Zr (space group P6_3/mmc) and O₂ molecules.", "Magnetism: no moments survive from a start with parallel spins.", "Band gap (vdW-DF-cx): 4.05 eV, direct, at Γ."]}, "run_times": {"this_calculation": ["VASP, vdW-DF-cx single point, 2 runs (20 atoms): 75 s (24 k-points, spin-polarised, light settings) and 97 s (72 k-points) on 32 vCPUs.", "The learned potential PET-OMat, finite-difference Hessian to precondition DFT's relaxation (20 atoms): 10 s on 4 vCPUs (Intel Xeon).", "VASP, vdW-DF-cx relaxation (20 atoms, 24 k-points, 3 steps): 2.4 min on 32 vCPUs (Intel Xeon).", "VASP, vdW-DF-cx single point with band energies (20 atoms, 36 k-points, bands at 97 k-points): 4.5 min on 32 vCPUs (AMD EPYC).", "Together these used 5.2 vCPU-hours."]}}